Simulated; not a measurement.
{"formula": "LaY3Pt8", "space_group": "P3m1", "property": "orbital make-up of the electronic states", "method": {"name": "r²SCAN, with Löwdin's projections of the states", "program": "our DFT code", "known_error": "In our tests on 61 crystals, our DFT code and VASP agreed within 0.05 eV on a centre and 1 point on a share nine times in ten, but another choice of orbitals often changes a share by 10 to 60% of itself, and typically moves a centre by 0.1 eV, or by 0.3 for an early metal's d and 0.7 for a metal's p."}, "notes": ["Our DFT code projects the states on free atoms' orbitals, made orthogonal by Löwdin's method, and our own script averages over energy, so counts and shares are approximate.", "A shell's centre is the mean energy of the middle 80% of its filled states, over all its element's atoms, and its marks are the means around their 10% and 90% points. Its count includes its share of the bonds, so a formally empty shell has one too.", "Energies are from the Fermi level, and states are counted down to −12 eV, or −17 for La 5d and Y 4d. A shell may have gaps between its marks, so its centre is a mean and needn't be a level. Weight in a distant band can pull a mark far out, and the centre too.", "Densities of states are of both spins, and are converged to about 5%, except beside narrow peaks and in dips. Those at the Fermi level are averaged over about 0.1 eV, so beside a steep edge they take in its tail.", "The rest of the states lies in shells that aren't named, such as most elements' outer s, or in no orbital, as between the atoms. Most metals' empty p shells aren't projected on, so their neighbours' counts and shares take in part of that weight.", "The d shells of La and Y are wide enough to take in part of the neighbours' states, so their weight in the filled states and at the Fermi level can be too high.", "The f shell of La is empty in the free atom, so its count is mixed in from other states, and its weight in the filled states and at the Fermi level depends much on the projection.", "These states are calculated without spin–orbit coupling, which would split Pt 5d."], "values": {"filled_shells": {"La 5d": {"electrons_per_atom": 2.3, "centre_eV": -3.23, "lower_mark_eV": -5.9, "upper_mark_eV": -0.4}, "La 4f": {"electrons_per_atom": 0.2, "centre_eV": -2.49, "lower_mark_eV": -5.0, "upper_mark_eV": -0.3}, "Y 4d": {"electrons_per_atom": 2.0, "centre_eV": -3.08, "lower_mark_eV": -5.8, "upper_mark_eV": -0.4}, "Pt 5d": {"electrons_per_atom": 8.9, "centre_eV": -3.55, "lower_mark_eV": -5.6, "upper_mark_eV": -1.3}}, "states_at_the_fermi_level_per_eV_per_atom": 0.49, "mean_states_per_eV_per_atom_in_ranges_from_the_fermi_level": {"−1.5 to 0 eV": 0.65, "−0.3 to 0 eV": 0.6, "0 to 0.3 eV": 0.52, "0 to 1.5 eV": 0.68}, "shares_at_the_fermi_level_percent": {"Pt 5d": 44, "Y 4d": 23, "La 5d": 8, "La 4f": 1, "the rest": 24}, "states_at_the_fermi_level_per_eV_per_atom_of_its_element": {"La 5d": 0.45, "La 4f": 0.065, "Y 4d": 0.45, "Pt 5d": 0.33}}, "structure": {"cell": {"a": 5.453, "c": 8.905}, "sites": [["La", "1a", 0, 0, 0], ["Y", "1a", 0, 0, 0.3745], ["Y", "1b", "1/3", "2/3", 0.4948], ["Y", "1b", "1/3", "2/3", 0.8594], ["Pt", "1c", "2/3", "1/3", 0.4314], ["Pt", "1c", "2/3", "1/3", 0.9322], ["Pt", "3d", 0.4978, 0.5022, 0.1862], ["Pt", "3d", 0.8347, 0.1653, 0.6795]], "relaxed_in": "r²SCAN", "starting_structure": "a calculated one from the Alexandria database"}, "ground_state": {"method": "r²SCAN", "program": "our DFT code", "energy_above_hull_meV_per_atom": 103, "magnetic_order": "none"}, "notes_on_the_results": {"notes": ["Within 1.5 eV of the Fermi level the density of states, per eV and atom and averaged over about 0.1 eV, is highest (1.01) at +1.40 eV. Within 1.5 eV of the Fermi level it is lowest (0.38) at −1.05 eV."]}, "run_times": {"this_property": ["Our DFT code, r²SCAN single point with density of states (12 atoms, 256 k-points, 1,568-point k-mesh for the density of states): 76 s on 16 vCPUs (Intel Xeon)."]}}